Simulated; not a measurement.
{"formula": "Rb4Pa3USe8", "space_group": "R-3m", "property": "Bader charges", "method": {"name": "r²SCAN+rVV10, with Bader's analysis of the density", "program": "our DFT code", "known_error": "In our tests on over 100 crystals, our DFT code's and VASP's mean charges of an element differed by 0.01 e in the median, and by about 0.3 e at most, in perchlorates, where our DFT code's match a calculation with all the electrons."}, "notes": ["A Bader charge is not an oxidation state: in a salt it's usually smaller, and in an alloy it also counts how the atoms share the space.", "Our own script averages the atoms' charges, and gives any maximum of the density on a bond between two like atoms of a non-metal or metalloid to those atoms.", "Electrons between the atoms, as in an electride, count as an atom's unless the density has a maximum there.", "The values leave out spin–orbit coupling.", "The remaining notes are on the crystal's structure and ground state.", "Few compounds of Pa have been made, so a missing competing phase is likelier than usual.", "A partly filled 5f shell has several states in r²SCAN, and a calculation can end in one that is up to 0.1 eV per atom above the lowest, with another gap and another ranking of the magnetic orders.", "The ground state's moments on protactinium and uranium are the spins alone, without the orbital moments that spin–orbit coupling brings. The real moments on protactinium and uranium, and their order, may be quite different, or they may vanish.", "r²SCAN puts the filled 5f levels of protactinium and uranium too high and the empty ones too low, which can close a gap.", "r²SCAN+rVV10 can give a metal moments that are too large, or that the real one lacks, and can choose the wrong order."], "caution": "The crystal's structure or ground state is in some doubt; see the notes after the results.", "structure": {"cell": {"a": 8.383, "c": 24.25}, "sites": [["Rb", "3a", 0, 0, 0], ["Rb", "9e", 0.5, 0, 0], ["Pa", "9d", 0.5, 0, 0.5], ["U", "3b", 0, 0, 0.5], ["Se", "6c", 0, 0, 0.2356], ["Se", "18h", 0.1657, 0.8343, 0.0981]], "relaxed_in": "r²SCAN+rVV10", "starting_structure": "a calculated one from the Alexandria database"}, "values": {"mean_charges_e": {"Rb": 0.77, "Pa": 1.88, "U": 1.77, "Se": -1.31}, "mean_basin_volumes_Å3": {"Rb": 27.9, "Pa": 23.0, "U": 22.8, "Se": 36.1}}, "ground_state": {"method": "r²SCAN+rVV10", "program": "our DFT code", "energy_above_hull_meV_per_atom": 19, "magnetic_order": "antiferromagnetic"}, "notes_on_the_results": {"notes": ["The remaining notes are on the crystal's structure and ground state.", "Spin–orbit coupling takes the ground state's density of states at the Fermi level from 0.35 to 0.52 per eV per atom. So large a change may come from a sharp peak, and is then unreliable."]}, "run_times": {"this_property": ["Our DFT code, r²SCAN+rVV10 single point with Bader charges (32 atoms, 256 k-points, spin-polarised): 10 min on 16 vCPUs (Intel Xeon)."]}}